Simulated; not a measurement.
{"formula": "Mg3Al2Si3O12", "space_group": "Ia-3d", "property": "relaxed structure and ground state", "method": {"name": "LAK", "program": "VASP 6.6.1", "in_general": "The crystal is relaxed with density functional theory in VASP, a plane-wave PAW code, using LAK, a meta-GGA functional, with spin. DFT starts from a learned potential's guess (PET-MAD or PET-OMat) where that lies near the starting structure, and from the starting structure too where the guess goes far. A few collinear magnetic orders are tried wherever a moment survives, and the relaxation keeps the starting symmetry unless such an order lowers it. All this is at 0 K, for perfectly ordered crystals, without zero-point energy, spin–orbit coupling, a Hubbard U or long-range dispersion forces. VASP gives the energies, forces and stresses, and our own optimiser moves the atoms and the cell, with the stress corrected for the finite cutoff."}, "structure": {"cell": {"a": 11.469}, "sites": [["Mg", "24c", 0.125, 0, 0.25], ["Al", "16a", 0, 0, 0], ["Si", "24d", 0.375, 0, 0.25], ["O", "96h", 0.0328, 0.5501, 0.3464]], "relaxed_in": "LAK", "starting_structure": "a measured one from the Crystallography Open Database", "before_relaxation": {"space_group": "Ia-3d", "cell": {"a": 11.454}, "sites": [["Mg", "24c", 0.125, 0, 0.25], ["Al", "16a", 0, 0, 0], ["Si", "24d", 0.375, 0, 0.25], ["O", "96h", 0.0329, 0.5503, 0.3467]]}}, "values": {"volume_Å3_per_atom": 9.43, "density_g_per_cm3": 3.55, "formation_energy_eV_per_atom": -3.092, "band_gap_eV": 6.29, "least_direct_gap_eV": 6.34, "magnetic_order": "none"}, "measured": ["Measured at 300 K: a = 11.454 Å (Pavese et al., American Mineralogist 80, 457, 1995; COD 9001685). The relaxed volume is 0.4% larger. In the measured cell, the relaxed fractional coordinates put every atom within 0.01 Å of its measured place."], "notes_on_the_results": {"notes": ["Relaxed Mg₃Al₂Si₃O₁₂: space group Ia-3d, 80 atoms in the primitive cell, 9.43 Å³ per atom, 3.55 g/cm³", "Neighbours: Mg has 8 O (4 at 2.20 and 4 at 2.35 Å). Al has 6 O at 1.89 Å [AlO₆ octahedron]. Si has 4 O at 1.63 Å [SiO₄ tetrahedron, angles 99 to 115°]. O has 1 Si at 1.63 Å, 1 Al at 1.89 Å (Si–O–Al 131°) and 2 Mg at 2.20 and 2.35 Å. The shortest Mg–Si distance is 2.87 Å, Mg–Al 3.21 Å, Al–Si 3.21 Å, Mg–Mg 3.51 Å and Si–Si 3.51 Å.", "Formation energy: −3.092 eV per atom, from hcp Mg (space group P6_3/mmc), fcc Al (space group Fm-3m), Si (space group Fd-3m) and O₂ molecules.", "Magnetism: no moments survive from a start with parallel spins.", "Band gap (LAK): 6.29 eV, indirect, from H to Γ. The least direct gap is 6.34 eV, at Γ."]}, "run_times": {"this_calculation": ["The learned potential PET-MAD, first guess at the structure, which DFT may not use (80 atoms): 13 s on 4 vCPUs (Intel Xeon).", "VASP, LAK single point (80 atoms, 2×2×2 k-mesh, spin-polarised, light settings): 35 min on 4 vCPUs (AMD EPYC).", "VASP, LAK single point (80 atoms, 3×3×3 k-mesh): 5.8 min on 16 vCPUs (Intel Xeon).", "The learned potential PET-OMat, finite-difference Hessian to precondition DFT's relaxation (80 atoms): 14 s on 4 vCPUs (AMD EPYC).", "VASP, LAK relaxation (80 atoms, 2×2×2 k-mesh, 3 steps): 20 min on 16 vCPUs (AMD EPYC).", "VASP, LAK single point with band energies (80 atoms, 3×3×3 k-mesh, bands at 34 k-points): 33 min on 16 vCPUs (Intel Xeon).", "Together these used 18 vCPU-hours."]}}